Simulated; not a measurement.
{"formula": "FePO4", "space_group": "Pbca", "property": "band gap", "method": {"name": "HSE06, without phonons or spin–orbit coupling", "program": "dft", "known_error": "In our tests on 44 magnetic insulators of 3d metals, HSE06 missed the measured gap, mostly an edge of absorption, by 0.7 eV on average, and was usually too wide."}, "notes": ["Excitations within a partly filled d shell can absorb light far below this gap.", "Coordinates of k are in the reciprocal axes of the conventional cell.", "The remaining notes are on the crystal's structure and ground state.", "A real form can lie above another if it is made at high pressure or temperature. DFT can also misrank two forms, as r²SCAN puts rutile above anatase, and hcp Co above bcc.", "r²SCAN+U can choose the wrong magnetic order, or give one to a crystal that really has none."], "caution": "The crystal's structure or ground state is in some doubt; see the notes after the results.", "structure": {"cell": {"a": 8.724, "b": 9.284, "c": 9.416}, "sites": [["Fe", "8c", 0.0688, 0.2126, 0.1015], ["P", "8c", 0.1179, 0.6166, 0.6774], ["O", "8c", 0.0202, 0.1578, 0.9161], ["O", "8c", 0.1029, 0.6954, 0.8199], ["O", "8c", 0.1178, 0.0463, 0.204], ["O", "8c", 0.2325, 0.1586, 0.6033]], "relaxed_in": "r²SCAN+U (U = 2.5 eV on Fe)", "starting_structure": "a measured one from the Crystallography Open Database"}, "values": {"band_gap_eV": 4.26, "gap_type": "direct", "valence_top_at": "Γ", "conduction_bottom_at": "Γ", "least_direct_gap_eV": 4.26, "sizes_of_the_largest_moments_within_atomic_spheres_μB": {"Fe": 3.89, "O": 0.11}}, "measured": ["Measured on FePO4 (Pnma): ordered moment 4.15 μB (for Fe, at 2 K, by neutron diffraction, on a powder)."], "ground_state": {"method": "r²SCAN+U", "program": "dft", "energy_above_hull_meV_per_atom": 30, "band_gap_eV": 3.1, "magnetic_order": "antiferromagnetic"}, "notes_on_the_results": {"notes": ["The conduction bands are as low at the zone-boundary point k = (0.5, 0.5, 0), to within 0.01 eV.", "The remaining notes are on the crystal's structure and ground state.", "The crystal lies 30 meV per atom above another structure of this formula, one from the Materials Project in space group P-1.", "Another structure of this formula, a measured one (COD 1518115) in space group P3_121, lies 13 meV per atom below the crystal."]}, "run_times": {"this_property": ["HSE06 single point with band energies (48 atoms, 8 k-points, bands at 4 k-points, spin-polarised): 1.7 min on 32 vCPUs (Intel Xeon)."]}}